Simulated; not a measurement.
{"formula": "BaGa2Te2S2", "space_group": "Cccm", "property": "lattice thermal conductivity", "of": {"temperature_K": 600}, "method": {"name": "the phonons' Boltzmann equation with three-phonon, four-phonon and isotope scattering, and wave-like tunnelling between branches, on forces from r²SCAN+rVV10", "program": "The DFT code, phono3py 4.13 and FourPhonon 1.3, with our own scripts for the force constants", "known_error": "In our test of r²SCAN near 300 K on 7 crystals with such strongly damped phonons, it was typically a factor of 1.4 from the measured value, and mostly too low."}, "notes": ["Te and S are ordered here on sites with like surroundings, over which a real sample may mix them at random. The conductivity is the ordered model's. Scattering by disorder is left out, so the disordered alloy's may be several times lower, above all where it mixes unlike masses.", "The conductivity is a mean over directions, for the perfect lattice as it is at 0 K, whether or not that survives to this temperature.", "The force constants were fitted to the forces in 100 randomly displaced supercells, with Born charges found by perturbation theory with r²SCAN.", "The strongest bonds set the cubic forces' share, which says little of a loosely held atom.", "The carriers' medians are weighted by the heat that each mode carries, and that of the free path needn't be the product of the other two. These medians follow whichever modes still carry the heat, so more scattering can raise them.", "The carriers' speed along a direction is only its part that way, and the figures that name no direction are of the mean.", "Branches are counted from the lowest at each wavevector.", "The phonons' mesh has 550 wavevectors, and a listed mode's share of the heat is that of all its equivalent wavevectors together. The modes nearest Γ also stand for the longer waves that the mesh misses, so their shares, and those of the lowest frequencies, depend on the mesh. The four-phonon rates are sampled at random, so the lifetime and share of a mode that is scattered mostly that way can be far off.", "Tunnelling between branches is in the conductivity, and is left out of the shares of the heat and of the medians.", "Wavevectors q are in the reciprocal axes of the conventional cell.", "The values leave out spin–orbit coupling.", "The remaining notes are on the crystal's structure and ground state.", "The gap in r²SCAN+rVV10 is typically 20 to 30% too narrow, by our tests."], "caution": "Some of these results are doubtful; see the notes after them.", "structure": {"cell": {"a": 6.458, "b": 11.699, "c": 11.446}, "sites": [["Ba", "4a", 0, 0, 0.25], ["Ga", "8l", 0.0193, 0.2616, 0], ["Te", "8k", 0.25, 0.25, 0.3288], ["S", "8l", 0.2288, 0.1003, 0]], "relaxed_in": "r²SCAN+rVV10", "starting_structure": "a calculated one, made by putting other elements into a structure from the Materials Project or the Crystallography Open Database and relaxing it with the learned potential PET-OMat"}, "values": {"conductivity_W_per_m_K": 0.76, "conductivity_by_axis_W_per_m_K": {"a": 1.2, "b": 0.6, "c": 0.5}, "isotopically_pure_conductivity_W_per_m_K": 0.76, "conductivity_in_100_nm_grains_W_per_m_K": 0.67, "conductivity_by_axis_within_one_100_nm_grain_W_per_m_K": {"a": 1.0, "b": 0.54, "c": 0.43}, "frequency_below_which_heat_is_carried_in_100_nm_grains_cm-1": {"50%": 42, "90%": 174}, "percent_of_heat_by_the_lowest_three_branches_in_100_nm_grains": 44, "lattice_thermal_diffusivity_mm2_per_s": 0.58, "isochoric_heat_capacity_MJ_per_m3_K": 1.32, "heat_carriers": {"median_free_path_nm": 5.9, "median_speed_km_per_s": 1.6, "median_lifetime_ps": 3.6, "percent_of_heat_capacity_that_carries_half_the_heat": 2.1}, "heat_carriers_along_the_best_direction": {"median_speed_km_per_s": 1.4, "median_lifetime_ps": 3.2, "percent_of_heat_capacity_that_carries_half_the_heat": 1.5}, "heat_carriers_along_the_worst_direction": {"median_speed_km_per_s": 1.2, "median_lifetime_ps": 5.1, "percent_of_heat_capacity_that_carries_half_the_heat": 0.56}, "frequency_below_which_heat_is_carried_cm-1": {"50%": 37, "90%": 130}, "percent_of_heat_by_frequency_cm-1": {"0 to 25": 30, "25 to 50": 36, "50 to 75": 13, "75 to 100": 5, "100 to 125": 5, "125 to 150": 1, "150 to 175": 1, "175 to 200": 1, "200 to 225": 3, "225 to 250": 2, "over 250": 4}, "percent_of_heat_by_branch": {"1": 15, "2": 19, "3": 16, "4": 5, "5": 4, "6": 7, "7 to 42": 34}, "modes_that_carry_the_most_heat": [{"branch": 3, "at": "q = (1/11, 0, 0)", "equivalent_wavevectors": 2, "frequency_cm-1": 20, "speed_km_per_s": 4.0, "lifetime_ps": 27, "percent_of_heat": 3.6}, {"branch": 3, "at": "q = (0, 0, 1/5)", "equivalent_wavevectors": 2, "frequency_cm-1": 18, "speed_km_per_s": 3.1, "lifetime_ps": 19, "percent_of_heat": 2.1}, {"branch": 3, "at": "q = (1/11, 1/5, 0)", "equivalent_wavevectors": 4, "frequency_cm-1": 25, "speed_km_per_s": 3.5, "lifetime_ps": 9.7, "percent_of_heat": 2.1}, {"branch": 3, "at": "q = (0, 1/5, 0)", "equivalent_wavevectors": 2, "frequency_cm-1": 19, "speed_km_per_s": 3.2, "lifetime_ps": 19, "percent_of_heat": 2.0}, {"branch": 2, "at": "q = (1/11, 0, 1/5)", "equivalent_wavevectors": 4, "frequency_cm-1": 16, "speed_km_per_s": 2.0, "lifetime_ps": 26, "percent_of_heat": 1.9}, {"branch": 2, "at": "q = (1/11, 0, 0)", "equivalent_wavevectors": 2, "frequency_cm-1": 10, "speed_km_per_s": 2.1, "lifetime_ps": 46, "percent_of_heat": 1.6}, {"branch": 2, "at": "q = (0, 0, 1/5)", "equivalent_wavevectors": 2, "frequency_cm-1": 12, "speed_km_per_s": 2.1, "lifetime_ps": 31, "percent_of_heat": 1.5}, {"branch": 2, "at": "q = (1/11, 1/5, 0)", "equivalent_wavevectors": 4, "frequency_cm-1": 16, "speed_km_per_s": 2.0, "lifetime_ps": 21, "percent_of_heat": 1.5}], "heat_capacity_weighted_anharmonic_linewidth_percent_of_frequency": 4.7, "cubic_forces_at_classical_thermal_displacements_percent_of_harmonic": 27, "four_phonon_percent_of_heat_carrying_phonons_scattering": 20, "tunnelling_percent_of_conductivity": 16}, "ground_state": {"method": "r²SCAN+rVV10", "program": "dft", "energy_above_hull_meV_per_atom": 49, "magnetic_order": "none"}, "notes_on_the_results": {"notes": ["The conductivity would be 24% higher without four-phonon scattering, and 1% lower in the relaxation-time approximation.", "Our own correction for the longest sound waves, which phono3py's mesh samples poorly, gives 9% of the conductivity.", "The grains' walls are taken to scatter every phonon. The conductivity in grains includes 0.12 W/(m K) of tunnelling, which was calculated again with the walls' scattering added to the modes' widths. The values by axis within one grain include tunnelling.", "Tunnelling isn't calculated again for the mean values without four-phonon scattering and with one isotope of each element, but is held at 0.12 W/(m K).", "By the fitted force constants, the lowest optical mode at Γ is 24 cm⁻¹, with 58% of its kinetic energy on Ba and 39% on Te; and the lowest mode of the waves that double the cell, at q = (0, 0, 1/2), is 19 cm⁻¹, moving the atoms mostly along b, with 44% of its kinetic energy on Te, 30% on Ba and 18% on Ga. Under 40 cm⁻¹ the fit can be off by tens of cm⁻¹, and can hide a weak instability. A mode can be low because its atoms are heavy, so these shares needn't show which atom is held most loosely.", "At 600 K its phonons are strongly damped. Heat then also shifts their frequencies, which is left out, and can change the value by a third or more.", "A separate calculation of its harmonic spectrum, by frozen waves, found no imaginary mode at its own wavevectors."]}, "run_times": {"this_property": ["Drawing of randomly displaced supercells: 2 s on 4 vCPUs (AMD EPYC).", "r²SCAN+rVV10 single point, 104 runs: from 10 s (42 atoms, 6 k-points) to 58 s (70 atoms, 16 k-points) on 16 vCPUs (AMD EPYC), summing to 32 min.", "r²SCAN DFPT permittivity and Born charges with their ground state (14 atoms, 48 k-points, further k-points of its own for the field's response): 74 s on 16 vCPUs (AMD EPYC).", "phono3py and FourPhonon, phonon Boltzmann transport with three-phonon scattering and randomly sampled four-phonon processes, after a fit of force constants to given forces (14 atoms, 550 three-phonon q-points): 3.9 min on 16 vCPUs (AMD EPYC).", "Together these used 9.8 vCPU-hours."]}}